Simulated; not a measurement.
{"formula": "Te2Br", "space_group": "Cm", "property": "spin–orbit splittings at the band edges", "method": {"name": "r²SCAN with spin–orbit coupling", "program": "dft", "known_error": "In our tests on 11 semiconductors with no atom heavier than tellurium, r²SCAN's split-off energies were typically 5% under the measured ones (in Carrier and Wei, arXiv:cond-mat/0403409), while its gaps are usually too narrow, and its spin splittings have had only one test against measurement (Sakano et al., arXiv:1205.3005)."}, "notes": ["The bands, and so the gap, were made self-consistent with spin–orbit coupling, with no atom moved.", "Coordinates of k are in the reciprocal axes of the conventional cell.", "The remaining notes are on the crystal's structure and ground state.", "With spin–orbit coupling a gap in r²SCAN+rVV10 is usually too narrow, so it needn't be nearer the real one than the gap without."], "caution": "The crystal's structure or ground state is in some doubt; see the notes after the results.", "values": {"r²SCAN_gap_without_the_coupling_eV": 0.75, "r²SCAN_gap_with_the_coupling_eV": 0.64, "valence_top_at": "near k = (1, 0.01, −0.5)", "conduction_bottom_at": "near k = (0.12, 0.49, −0.28)", "valence_spin_splitting_meV": 38, "valence_spin_splitting_coefficient_α_eV_Å": 0.89, "conduction_spin_splitting_meV": 130}, "measured": ["Measured on Te2Br (phase not stated): optical gap 0.6 eV (powder, diffuse reflectance)."], "structure": {"cell": {"a": 13.764, "b": 4.012, "c": 9.011, "beta": 125.22}, "sites": [["Te", "2a", 0, 0, 0], ["Te", "2a", 0.2038, 0, 0.3996], ["Te", "2a", 0.3622, 0, 0.0185], ["Te", "2a", 0.6078, 0, 0.5049], ["Br", "2a", 0.7184, 0, 0.0681], ["Br", "2a", 0.9914, 0, 0.5947]], "relaxed_in": "r²SCAN+rVV10", "starting_structure": "a calculated one from the Alexandria database"}, "ground_state": {"method": "r²SCAN+rVV10", "program": "dft", "energy_above_hull_meV_per_atom": 15, "magnetic_order": "none"}, "notes_on_the_results": {"notes": ["Without the coupling, neither edge is a threefold level that lies clear of the other bands, so no split-off energy is given.", "Spins at the valence edge: the band's two branches lie 38 meV apart. The edge lies 0.022 Å⁻¹ from the zone-boundary point k = (1, 0, −0.5), where time reversal makes them meet, and 7.8 meV higher than the band there. Near that point they part by 2αk, with a linear coefficient α of 0.89 eV Å along [0 1 0], 0.48 along [3 0 −1], and next to nothing at right angles to both. The spins circle round the point at right angles to k, in Rashba's pattern. Their component along any one axis makes up at most 71% of their squared length, with each direction of k weighted by its splitting squared. Rashba's pattern makes up 96% of the spins' squared length, with the same weights.", "Spins at the conduction edge: the band's two branches lie 132 meV apart. The edge lies 0.185 Å⁻¹ from the zone-boundary point k = (0.5, 0.5, −0.5), where time reversal makes them meet, and 69 meV lower than the band there. The mean of the two branches is lower at the edge too, and without the coupling the edge already lies 0.27 Å⁻¹ from that point. So it has been moved by something besides the splitting, and no linear coefficient describes it. Close to that point the band's branches part by 2αk, with α of 0.84 eV Å along [2 −3 −1], 0.16 roughly along [2 3 3], and next to nothing at right angles to both, which doesn't count as the edge's.", "The remaining notes are on the crystal's structure and ground state.", "The crystal's relaxation moved far from the starting structure.", "The crystal lies 15 meV per atom above another structure of this formula, a measured one (COD 1527657) in space group Pnma.", "At its size, the gap in r²SCAN+rVV10 is typically 20 to 40% too narrow, by our tests, and can be under half the real one."]}, "run_times": {"this_property": ["r²SCAN single point, 2 runs (6 atoms): 17 s (48 k-points) and 40 s (200 k-points) on 4 vCPUs (Intel Xeon).", "r²SCAN single point with band energies (6 atoms, 120 k-points, bands at 183 k-points): 19 s on 16 vCPUs (Intel Xeon).", "r²SCAN single point with band energies, 3 runs (6 atoms, 120 k-points): from 30 s (bands at 6 k-points) to 41 s (bands at 45 k-points) on 4 vCPUs (Intel Xeon), summing to 1.9 min.", "r²SCAN+SOC single point with band energies (6 atoms, 81 k-points, with a search for the band edges over many further k-points): 49 s on 16 vCPUs (Intel Xeon).", "Together these used 29 vCPU-minutes."]}}